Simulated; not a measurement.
{"formula": "Cs3Fe2Br9", "space_group": "P6_3/mmc", "property": "lattice thermal conductivity", "of": {"temperature_K": 600}, "method": {"name": "the phonons' Boltzmann equation with three-phonon, four-phonon and isotope scattering but none by spins, and wave-like tunnelling between branches, on forces from r²SCAN+U+rVV10", "program": "The DFT code, phono3py 4.13 and FourPhonon 1.3, with our own scripts for the force constants", "known_error": "In our tests near 300 K, some in PBEsol, crystals that were too anharmonic for this method or had imaginary modes came out at 0.3 to 4 times the measured value."}, "notes": ["An element's sites are numbered in the order in which the structure lists them.", "Wavevectors q are in the reciprocal axes of the conventional cell.", "The remaining notes are on the crystal's structure and ground state.", "In our tests on five chlorides and bromides, the gap in r²SCAN with a U was up to 1.5 eV too narrow.", "r²SCAN+U+rVV10 can choose the wrong magnetic order, or give one to a crystal that really has none."], "caution": "Some of these results are doubtful; see the notes after them.", "values": {"conductivity_W_per_m_K": null}, "structure": {"cell": {"a": 7.524, "c": 18.628}, "sites": [["Cs", "2b", 0, 0, 0.25], ["Cs", "4f", "1/3", "2/3", 0.0802], ["Fe", "4f", "1/3", "2/3", 0.6548], ["Br", "6h", 0.5113, 0.0226, 0.25], ["Br", "12k", 0.1715, 0.343, 0.5875]], "relaxed_in": "r²SCAN+U+rVV10 (U = 2.5 eV on Fe)", "starting_structure": "a measured one from the Crystallography Open Database"}, "ground_state": {"method": "r²SCAN+U+rVV10", "program": "dft", "energy_above_hull_meV_per_atom": 0, "magnetic_order": "antiferromagnetic"}, "notes_on_the_results": {"notes": ["The conductivity isn't settled, since in displacements as large as thermal motion's at 600 K the cubic forces are 34.2% of the harmonic ones, and we trust force constants of the lattice at rest only up to 30%. The fitted force constants give no imaginary phonon.", "Its phonons' widths are on average 13.8% of their frequencies, where we trust this perturbation theory only up to 8%. Without four-phonon scattering, whose calculated rates are unsure once they are so high, the mean width would be 7.7%. The solution itself came to 0.28 W/(m K), as a mean over directions. That and the figures below may be far off, and count as no values. In our tests, crystals that were too anharmonic mostly came out at 0.4 to 0.9 times their measured conductivities, but CuI at 4 times. The force constants were fitted to the forces in 22 randomly displaced supercells, with Born charges found by perturbation theory with PBEsol+U, on the crystal as relaxed in that, with a U of 3.5 eV on Fe.", "By direction, the solution came to 0.27 W/(m K) in the plane of a and b, and 0.30 along c.", "The forces are those of the antiferromagnetic state that was calculated, at 0 K. Its spins then have less symmetry than the crystal, so the fit averages the force constants over their domains, and misses the harmonic forces by 0.6%. Heat that the spins carry is left out, and so is their scattering of phonons. That scattering would lower the lattice's part, above all where the spins are disordered. In our test at 300 K, MnF₂, MnO and MnTe, and NiO and Fe₂O₃ with a U, came out at 0.7 to 1.4 times their measured conductivities, but Cr₂O₃ at 3.4 times.", "The heat capacity is 1.26 MJ/(m³ K). In displacements as large as classical thermal motion's, the cubic forces are 34% of the harmonic ones. The strongest bonds set that figure, which says little of a loosely held atom. Over all the modes, most of which carry little heat, the phonons' widths are on average 13.8% of their frequencies, and would be 7.7% without four-phonon scattering. Four-phonon collisions make 22% of the scattering of those that carry the heat.", "Half of the heat is carried by phonons below 21 cm⁻¹, and nine tenths below 48, in a spectrum that reaches 254 and whose widest gap runs from 165 to 203. Half is carried by free paths of over 5.0 nm, in modes that hold 0.79% of the heat capacity. Half is carried by phonons that are faster than 1.3 km/s, and half by those that live longer than 3.3 ps. These medians follow whichever modes still carry the heat, so more scattering can raise them.", "By frequency, in steps of 20 cm⁻¹ from zero, the shares of the heat are 49, 38, 6, 2, 0, 0, 0 and 0%, with 5% above 160. By branch, counted from the lowest at each wavevector, the first 6 carry 18, 22, 15, 7, 17 and 3%, and the other 78 together 19%.", "These are the 8 modes with the largest shares of the heat on this mesh of 243 wavevectors, each with its number of equivalent wavevectors, its frequency, speed and lifetime, and their joint share: branch 3 at q = (1/9, 0, 0), ×6, 14 cm⁻¹, 2.5 km/s, 9.7 ps, 7.6%; branch 5 at q = (1/9, 0, 1/3), ×12, 19 cm⁻¹, 2.2 km/s, 5.3 ps, 6.2%; branch 2 at q = (1/9, 0, 1/3), ×12, 13 cm⁻¹, 1.6 km/s, 8.6 ps, 5.0%; branch 2 at q = (1/9, 0, 0), ×6, 8 cm⁻¹, 1.4 km/s, 16 ps, 4.0%; branch 1 at q = (1/9, 0, 1/3), ×12, 11 cm⁻¹, 1.3 km/s, 8.2 ps, 3.6%; branch 1 at q = (1/9, 0, 0), ×6, 7 cm⁻¹, 1.2 km/s, 17 ps, 3.4%; branch 5 at q = (0, 0, 1/3), ×2, 16 cm⁻¹, 2.5 km/s, 9.2 ps, 3.1%; branch 5 at q = (1/9, 1/9, 1/3), ×12, 27 cm⁻¹, 2.1 km/s, 2.7 ps, 2.2%. The modes nearest Γ also stand for the longer waves that the mesh misses, so their shares, and those of the lowest frequencies, depend on the mesh. The four-phonon rates are sampled at random, so the lifetime and share of a mode that is scattered mostly that way can be far off.", "It would be 18% higher without four-phonon scattering, the same with one isotope of each element, and the same by relaxation times. Tunnelling between modes gives 47% of it, or 0.13 W/(m K), which is left out of the shares of the heat above. Our own correction for the longest sound waves, which phono3py's mesh samples poorly, gives 8% of the conductivity. In grains of 100 nm, whose walls scatter every phonon, it is 0.27 W/(m K), or 96% as much. That includes 0.13 W/(m K) of tunnelling, which was calculated again with the walls' scattering added to the modes' widths. Of the heat in those grains, tunnelling aside, half is carried below 22 cm⁻¹ and nine tenths below 52, and the lowest three branches carry 52%. With tunnelling, the conductivity within such a grain is 0.26 W/(m K) along a, 0.26 along b and 0.28 along c. Tunnelling isn't calculated again for the mean values without four-phonon scattering and with one isotope of each element, but is held at 0.13 W/(m K).", "By the fitted force constants, the lowest optical mode at Γ is 20 cm⁻¹, moving the atoms mostly perpendicular to c, with 61% of its kinetic energy on Br (34% on Br2 and 27% on Br1), 29% on Cs (16% on Cs1 and 13% on Cs2) and 11% on Fe; and the lowest mode of the waves that double the cell, at A, is 11 cm⁻¹, moving the atoms mostly perpendicular to c, with 59% of its kinetic energy on Br (39% on Br2 and 19% on Br1) and 32% on Cs (22% on Cs2 and 11% on Cs1). Under 40 cm⁻¹ the fit can be off by tens of cm⁻¹, and can hide a weak instability. A mode can be low because its atoms are heavy, so these shares needn't show which atom is held most loosely.", "At 600 K its phonons are strongly damped. Heat then also shifts their frequencies, which is left out, and can change the value by a third or more.", "A separate calculation of its harmonic spectrum, by frozen waves, found no imaginary mode at its own wavevectors."]}, "run_times": {"this_property": ["Drawing of randomly displaced supercells: 2 s on 4 vCPUs (AMD EPYC).", "r²SCAN+U+rVV10 single point, 26 runs (spin-polarised): from 85 s (224 atoms, 1 k-point) to 6.7 min (280 atoms, 2 k-points) on 16 vCPUs (AMD EPYC), summing to 81 min.", "PBEsol+U single point, 2 runs (56 atoms, spin-polarised): 19 s (6 k-points) and 41 s (30 k-points) on 16 vCPUs (AMD EPYC).", "PBEsol+U relaxation (56 atoms, 6 k-points, spin-polarised, 5 steps): 24 s on 16 vCPUs (AMD EPYC).", "PBEsol+U single point with band energies, 2 runs (56 atoms, 30 k-points, spin-polarised): 84 s (bands at 21 k-points) and 1.7 min (bands at 28 k-points) on 16 vCPUs (AMD EPYC).", "PBEsol+U DFPT permittivity and Born charges with their ground state (56 atoms, 12 k-points, further k-points of its own for the field's response, spin-polarised): 4.7 min on 16 vCPUs (AMD EPYC).", "phono3py and FourPhonon, phonon Boltzmann transport with three-phonon scattering and randomly sampled four-phonon processes, after a fit of force constants to given forces (28 atoms, 243 three-phonon q-points): 4.7 min on 16 vCPUs (AMD EPYC).", "Together these used 25 vCPU-hours."]}}